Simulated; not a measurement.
{"formula": "LaIrP2", "space_group": "R-3m", "property": "orbital make-up of the electronic states", "method": {"name": "r²SCAN, with Löwdin's projections of the states", "program": "our DFT code", "known_error": "In our tests on 61 crystals, our DFT code and VASP agreed within 0.05 eV on a centre and 1 point on a share nine times in ten, but another choice of orbitals often changes a share by 10 to 60% of itself, and typically moves a centre by 0.1 eV, or by 0.3 for an early metal's d and 0.7 for a metal's p."}, "notes": ["Our DFT code projects the states on free atoms' orbitals, made orthogonal by Löwdin's method, and our own script averages over energy, so counts and shares are approximate.", "A shell's centre is the mean energy of the middle 80% of its filled states, over all its element's atoms, and its marks are the means around their 10% and 90% points. Its count includes its share of the bonds, so a formally empty shell has one too.", "Energies are from the Fermi level, and states are counted down to −12 eV, or −17 for La 5d and P 3p. A shell may have gaps between its marks, so its centre is a mean and needn't be a level. Weight in a distant band can pull a mark far out, and the centre too.", "Densities of states are of both spins, and are converged to about 5%, except beside narrow peaks and in dips. Those at the Fermi level are averaged over about 0.1 eV, so beside a steep edge they take in its tail.", "The rest of the states lies in shells that aren't named, such as most elements' outer s, or in no orbital, as between the atoms. Most metals' empty p shells aren't projected on, so their neighbours' counts and shares take in part of that weight.", "The d shell of La is wide enough to take in part of the neighbours' states, so its weight in the filled states and at the Fermi level can be too high.", "The f shell of La is empty in the free atom, so its count is mixed in from other states, and its weight in the filled states and at the Fermi level depends much on the projection.", "These states are calculated without spin–orbit coupling, which would split Ir 5d."], "caution": "The crystal's structure or ground state is in some doubt; see the notes after the results.", "values": {"filled_shells": {"La 5d": {"electrons_per_atom": 2.2, "centre_eV": null, "lower_mark_eV": null, "upper_mark_eV": -1.1}, "La 4f": {"electrons_per_atom": 0.3, "centre_eV": -2.03, "lower_mark_eV": -5.8, "upper_mark_eV": -0.7}, "Ir 5d": {"electrons_per_atom": 7.9, "centre_eV": -3.71, "lower_mark_eV": -6.6, "upper_mark_eV": -1.6}, "P 3p": {"electrons_per_atom": 3.5, "centre_eV": -4.14, "lower_mark_eV": -6.9, "upper_mark_eV": -1.3}}, "states_at_the_fermi_level_per_eV_per_atom": 0.007, "mean_states_per_eV_per_atom_in_ranges_from_the_fermi_level": {"−1.5 to 0 eV": 0.39, "−0.3 to 0 eV": 0.021, "0 to 0.3 eV": 0.017, "0 to 1.5 eV": 0.33}, "shares_at_the_fermi_level_percent": {"La 5d": 48, "P 3p": 29, "La 4f": 3, "Ir 5d": 2, "the rest": 17}, "states_at_the_fermi_level_per_eV_per_atom_of_its_element": {"La 5d": 0.013, "La 4f": 0.001, "Ir 5d": 0.001, "P 3p": 0.004}}, "structure": {"cell": {"a": 3.925, "c": 16.82}, "sites": [["La", "3a", 0, 0, 0], ["Ir", "3b", 0, 0, 0.5], ["P", "6c", 0, 0, 0.2242]], "relaxed_in": "r²SCAN", "starting_structure": "a calculated one from the Alexandria database"}, "ground_state": {"method": "r²SCAN", "program": "our DFT code", "energy_above_hull_meV_per_atom": 78, "magnetic_order": "none"}, "notes_on_the_results": {"notes": ["Part of La 5d lies far down, among the s bands, which pull its lower mark down to −10.3 eV, and can pull its centre too, which comes out at −3.80 eV, so neither is given as a value.", "Within 1.5 eV of the Fermi level the density of states, per eV and atom and averaged over about 0.1 eV, is highest (0.90) at the upper end of that range. Within 1.5 eV of the Fermi level it is lowest (0.005) at −0.05 eV.", "The remaining notes are on the crystal's structure and ground state.", "The ground state's bands, in r²SCAN, touch or overlap only slightly, and that functional can close a real gap."]}, "run_times": {"this_property": ["Our DFT code, r²SCAN single point with density of states (4 atoms, 11×11×11 k-mesh, 20×20×20 k-mesh for the density of states): 11 s on 16 vCPUs (AMD EPYC)."]}}